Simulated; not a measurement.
{"formula": "Ru6ZnGa5", "space_group": "Cmmm", "property": "relaxed structure and formation energy", "method": {"name": "r²SCAN", "program": "dft", "known_error": "On alloys and other crystals with few anions or none in our tests, it missed measured formation enthalpies by 0.05 eV per atom and volumes by 1.5% on average. Its competing phases and elements may have used any of our builds. Put on one zero, their energies agreed within 0.13 meV per atom in nine of ten, but about one magnetic run in fifty ended in another state."}, "notes": ["A learned potential took the relaxation's first steps, and DFT finished it. No distortion of lower symmetry was looked for, except any that an order of spins or orbitals brings, so the crystal may be unstable against one.", "The hull is built from a list of measured and predicted phases of these elements, in the same method. Most of those were relaxed by a learned potential and then loosely by DFT, which in a few left the potential's cell as it was.", "In our tests the cohesive energies of 22 transition metals missed by 0.4 eV per atom on average, and a compound carries its elements' errors in proportion.", "The states at the Fermi level are averaged over about 0.1 eV.", "A label such as Ru1 counts that element's sites, in the structure's order.", "The formation energy is relative to hcp Ru, hcp Zn and α-Ga.", "Our list of phases has no other structure of this formula, so none was compared.", "The calculation leaves out spin–orbit coupling, which is strong on Ru, and can change or remove the moments, and with them the order and any gap."], "caution": "Some of these results are doubtful; see the notes after them.", "values": {"formation_energy_eV_per_atom": -0.259, "energy_above_hull_meV_per_atom": 34, "cohesive_energy_eV_per_atom": 4.71, "band_gap_eV": 0.0, "states_at_fermi_level_per_eV_per_atom": 0.79, "unenhanced_sommerfeld_coefficient_mJ_per_K2_per_mol_of_atoms": 1.86, "density_g_per_cm3": 10.47, "volume_Å3_per_atom": 13.49, "magnetic_order": "ferromagnetic", "kind_of_order_is_decided_in_this_method": false, "net_moment_μB_per_formula_unit": 2.35, "dimensions_of_bonding": 3, "is_polar": false, "nearest_neighbours_Å": {"Ru–Ga": 2.58, "Ru–Zn": 2.61}, "neighbours": {"Ru1": "6 Ga at 2.58 Å, 2 Zn at 2.61 Å and 6 Ru (1 at 2.94, 4 at 3.01 and 1 at 3.06 Å)", "Ru2": "7 Ga (1 at 2.58, 4 at 2.60 and 2 at 2.61 Å), 1 Zn at 2.62 Å and 6 Ru (2 at 2.97, 2 at 3.00 and 2 at 3.01 Å)", "Zn": "8 Ru (4 at 2.61 and 4 at 2.62 Å) and 6 Ga (4 at 2.97 and 2 at 3.00 Å)", "Ga1": "8 Ru (4 at 2.58 and 4 at 2.61 Å), 2 Zn at 3.00 Å and 4 Ga at 3.00 Å", "Ga2": "8 Ru (2 at 2.58, 4 at 2.60 and 2 at 2.61 Å), 2 Zn at 2.97 Å and 4 Ga (2 at 3.00 and 2 at 3.06 Å)", "Ga3": "8 Ru (4 at 2.58 and 4 at 2.60 Å) and 6 Ga (2 at 2.99 and 4 at 3.00 Å)"}, "lowest_mixture_of_other_formulas": [{"formula": "RuGa2", "space_group": "Fddd", "share_of_atoms": 0.625, "formation_energy_eV_per_atom": -0.439, "structure_is_from": "the Materials Project"}, {"formula": "Ru", "share_of_atoms": 0.264}, {"formula": "RuZn3", "space_group": "I4/mmm", "share_of_atoms": 0.111, "formation_energy_eV_per_atom": -0.175, "structure_is_from": "the Materials Project"}], "energy_above_that_mixture_meV_per_atom": 34}, "structure": {"cell": {"a": 4.241, "b": 12.727, "c": 5.999}, "sites": [["Ru", "4k", 0, 0, 0.2549], ["Ru", "8n", 0, 0.3317, 0.2502], ["Zn", "2b", 0.5, 0, 0], ["Ga", "2c", 0.5, 0, 0.5], ["Ga", "4i", 0, 0.1635, 0], ["Ga", "4j", 0, 0.1669, 0.5]], "relaxed_in": "r²SCAN", "before_relaxation": {"source": "a calculated one from the Alexandria database", "space_group": "Cmmm", "cell": {"a": 4.285, "b": 12.876, "c": 6.05}, "sites": [["Ru", "4k", 0, 0, 0.2553], ["Ru", "8n", 0, 0.3317, 0.2502], ["Zn", "2b", 0.5, 0, 0], ["Ga", "2c", 0.5, 0, 0.5], ["Ga", "4i", 0, 0.1635, 0], ["Ga", "4j", 0, 0.167, 0.5]]}}, "notes_on_the_results": {"notes": ["The magnetic order is undecided, since the lowest states are too close to rank with confidence. DFT often gives a metal weak moments that the real one lacks, so this one's may not be real."]}, "run_times": {"relaxation_and_ground_state": ["The learned potential PET-MAD, first guess at the structure, which DFT may not use (12 atoms): 9 s on 4 vCPUs (AMD EPYC).", "r²SCAN single point, 4 runs (12 atoms): from 10 s (192 k-points, light settings) to 23 s (192 k-points, spin-polarised, light settings) on 4 vCPUs, summing to 65 s.", "r²SCAN single point, 23 runs (spin-polarised): from 13 s (12 atoms, 192 k-points, light settings) to 97 s (24 atoms, 270 k-points) on 16 vCPUs, summing to 7.7 min.", "r²SCAN relaxation (12 atoms, 216 k-points, spin-polarised, 5 steps): 17 s on 16 vCPUs (AMD EPYC).", "r²SCAN single point, 2 runs (12 atoms, 192 k-points, spin-polarised, light settings): 2.2 to 3.3 min each on 4 vCPUs.", "r²SCAN single point (12 atoms, 192 k-points, spin-polarised, light settings): 1.9 min on 16 vCPUs (Intel Xeon).", "r²SCAN single point with band energies (12 atoms, 540 k-points, bands at 220 k-points, spin-polarised): 30 s on 16 vCPUs (AMD EPYC).", "Together these used 3.2 vCPU-hours."]}}